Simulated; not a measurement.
{"guest": "Sn", "face": "MnP-type RhSi(011)", "about": "Sn in place of Si, from the face inwards. That bears on whether it gathers at the face of a growing film of RhSi, or is buried in it. The face was cut from the crystal with a = 5.57, b = 3.11, c = 6.39 Å, with Si outermost.", "method": "Plane-wave PAW DFT in VASP 6.6.1, with its usual datasets at 450 eV. rev-vdW-DF2 made the structures, from the proposals of the learned potential PET-MAD. RPBE, BEEF-vdW and r²SCAN+rVV10 are single points on those, with all lengths scaled to each one's own lattice. The face is an ideal one, in a small cell with no other defect, and energies are electronic unless they say otherwise. The slab is Rh32Si32, 9.8 Å thick with its lowest 20 atoms held, in a cell of 0.79 nm² by 23.6 Å. Its k-mesh is 3×3 for structures and 4×4 shifted for energies, which are extrapolated from a Gaussian smearing of 0.2 eV, and have a dipole correction. The slab's runs have no spin, and each state was tested for a magnet from one start in rev-vdW-DF2. Against rev-vdW-DF2's, lengths are +0.8% in RPBE, +0.5% in BEEF-vdW, -0.5% in r²SCAN+rVV10. The guest is counted from solid α-Sn, and the atom that it replaces from solid Si, which needn't be in equilibrium with this compound.", "search": "One Si atom was replaced in each of 4 of its planes. At each site, PET-MAD relaxed 32 starts up to 1.5 Å off the site, and DFT the lowest one or two that stayed within 2.4 Å of it and left the other atoms on theirs. Any structure in which whole planes of the film had slid was set aside, even if lower, since these values are for the unfaulted film. The guest may be lower between the atoms, on top of the face, or where a neighbour has filled the site, none of which is sought here, and nor is any barrier.", "known_errors": ["Our check against measurements, mostly quoted ones, had only lone atoms in pure metals, with no halogen and only two on a lattice site. It added the interstitials' zero-point energies. For the deepest H's energy against the enthalpy of solution in the bulk, in 14 cases (H), rev-vdW-DF2 was off by a mean 0.11 eV (24% of their mean size), and by 21% in the changes between them, which met our mark. The first figure is 42% in RPBE, 52% in BEEF-vdW and 23% in r²SCAN+rVV10. For the face's state against the deepest, beside the enthalpy of segregation, in 15 cases (C, S, Si and H), rev-vdW-DF2 was off by a mean 0.29 eV (23% of their mean size), and by 56% in the changes between them, which missed our mark. The first figure is 25% in RPBE, 25% in BEEF-vdW and 30% in r²SCAN+rVV10. Those on a lattice site were off by 0.70 eV (50%) and 0.75 eV (79%), against measurements that we had marked beforehand as weak.", "In random samples, the differences between a case's states and tops moved by a mean 0.01 eV (1% of their mean size) and at most 0.10 eV, in 174 cases, with two more k-points each way in rev-vdW-DF2. Lone atoms' formation energies then moved by a mean 0.01 eV (1% of their mean size) and at most 0.14 eV, in 171 cases. The Bader charges' grid wasn't tested.", "Our DFT code, a second code with its own datasets, differed on the energies between states and tops by a mean 0.02 eV (1% of their mean size) and at most 0.14 eV, in 122 cases, and in r²SCAN+rVV10 by a mean 0.02 eV (1% of their mean size) and at most 0.15 eV, in 122 cases. It didn't repeat the formation energies.", "On lattice sites, a larger slab moved those differences in rev-vdW-DF2 by a mean 0.11 eV (13% of their mean size) and at most 0.53 eV, in 18 cases, and the formation energies by a mean 0.09 eV (5% of their mean size) and at most 0.59 eV, in 20 cases.", "Between the atoms, a larger slab moved those differences in rev-vdW-DF2 by a mean 0.08 eV (4% of their mean size) and at most 0.37 eV, in 9 cases, and the formation energies by a mean 0.05 eV (4% of their mean size) and at most 0.20 eV, in 9 cases.", "With three times the starts, on the same potential, 1 of 119 states and 1 of 15 tops were new or over 0.05 eV lower."], "sites": [{"site_under_the_outermost_atoms_Å": 0.0, "the_guest_lies": "in the site", "formation_energy_eV": {"rev-vdW-DF2": 0.18, "RPBE": 0.31, "BEEF-vdW": 0.16, "r²SCAN+rVV10": 0.27, "range": "0.15 eV, 65% of their mean size", "signs": "agree"}, "energy_over_that_at_4.2_Å_eV": {"rev-vdW-DF2": -1.35, "RPBE": -1.33, "BEEF-vdW": -1.46, "r²SCAN+rVV10": -1.39, "range": "0.13 eV, 9% of their mean size", "signs": "agree"}, "in_rev-vdW-DF2": {"move_off_the_site_Å": 0.68, "height_over_the_clean_face's_outermost_atoms_Å": 0.68, "nearest_neighbours_Å": {"Rh": [2.68, 2.7, 2.74, 2.75], "Si": [2.85]}, "bader_charge_e": 0.51, "largest_move_of_a_film_atom_Å": 0.12, "it_and_its_neighbours_Å": "Sn 0.00 0.00 0.68; Rh -2.32 0.49 -0.57; Rh 2.33 0.52 -0.58; Rh 1.07 -2.03 -0.83; Rh -0.14 2.31 -0.81; Si -1.27 -1.57 -1.34"}}, {"site_under_the_outermost_atoms_Å": 1.4, "the_guest_lies": "beside or over the vacancy, rather than in it", "formation_energy_eV": {"rev-vdW-DF2": 1.38, "RPBE": 1.33, "BEEF-vdW": 1.2, "r²SCAN+rVV10": 1.41, "range": "0.21 eV, 16% of their mean size", "signs": "agree"}, "energy_over_that_at_4.2_Å_eV": {"rev-vdW-DF2": -0.15, "RPBE": -0.31, "BEEF-vdW": -0.43, "r²SCAN+rVV10": -0.24, "range": "0.28 eV, 99% of their mean size", "signs": "agree"}, "in_rev-vdW-DF2": {"move_off_the_site_Å": 2.19, "height_over_the_clean_face's_outermost_atoms_Å": 0.81, "nearest_neighbours_Å": {"Rh": [2.64, 2.72, 2.72, 2.91], "Si": [2.71]}, "bader_charge_e": 0.45, "largest_move_of_a_film_atom_Å": 0.95, "it_and_its_neighbours_Å": "Sn 0.00 0.00 0.81; Rh 0.28 -2.31 -0.42; Si 1.34 1.57 -0.94; Rh -0.96 2.13 -0.57; Rh -2.26 -0.39 -0.64; Rh 2.42 -0.42 -0.74"}}, {"site_under_the_outermost_atoms_Å": 2.6, "the_guest_lies": "in the site", "formation_energy_eV": {"rev-vdW-DF2": 1.27, "RPBE": 1.37, "BEEF-vdW": 1.32, "r²SCAN+rVV10": 1.35, "range": "0.10 eV, 8% of their mean size", "signs": "agree"}, "energy_over_that_at_4.2_Å_eV": {"rev-vdW-DF2": -0.26, "RPBE": -0.27, "BEEF-vdW": -0.31, "r²SCAN+rVV10": -0.3, "range": "0.05 eV, 18% of their mean size", "signs": "agree"}, "in_rev-vdW-DF2": {"move_off_the_site_Å": 0.21, "height_over_the_clean_face's_outermost_atoms_Å": -2.35, "nearest_neighbours_Å": {"Rh": [2.57, 2.6, 2.6, 2.63, 2.63, 2.67], "Si": [2.84, 2.92, 3.09]}, "bader_charge_e": 0.79, "largest_move_of_a_film_atom_Å": 0.47, "it_and_its_neighbours_Å": "Sn 0.00 0.00 -2.35; Rh 0.42 1.12 -0.08; Rh -0.95 2.18 -3.40; Rh 0.19 -2.42 -3.28; Rh -0.89 -1.45 -0.35; Rh -2.26 -0.43 -3.63; Rh 2.36 -0.50 -3.49; Si 1.36 1.64 -4.23; Si 2.63 0.68 -1.28; Si 1.40 -1.03 0.20"}}, {"site_under_the_outermost_atoms_Å": 4.2, "the_guest_lies": "in the site", "formation_energy_eV": {"rev-vdW-DF2": 1.53, "RPBE": 1.64, "BEEF-vdW": 1.62, "r²SCAN+rVV10": 1.66, "range": "0.13 eV, 8% of their mean size", "signs": "agree"}, "in_rev-vdW-DF2": {"move_off_the_site_Å": 0.2, "height_over_the_clean_face's_outermost_atoms_Å": -4.2, "nearest_neighbours_Å": {"Rh": [2.57, 2.57, 2.58, 2.62, 2.62, 2.63], "Si": [2.79, 2.84]}, "bader_charge_e": 0.71, "largest_move_of_a_film_atom_Å": 0.36, "it_and_its_neighbours_Å": "Sn 0.00 0.00 -4.20; Rh 1.00 -2.18 -3.28; Rh -0.28 -1.19 -6.46; Rh -0.18 2.45 -3.41; Rh 2.33 0.43 -3.08; Rh -2.37 0.52 -3.21; Rh 1.03 1.41 -6.17; Si -1.36 -1.64 -2.41; Si -2.51 -0.73 -5.30"}}], "run_times": ["rev-vdW-DF2 single points on a crystal at several volumes in VASP, 3 runs (2 to 8 atoms): 395 to 872 s each on 16 vCPUs (AMD EPYC).", "RPBE single points on a crystal at several volumes in VASP, 3 runs (2 to 8 atoms): 23 to 295 s each on 16 vCPUs (AMD EPYC, Intel Xeon).", "BEEF-vdW single points on a crystal at several volumes in VASP, 3 runs (2 to 8 atoms): 395 to 846 s each on 16 vCPUs (AMD EPYC, Intel Xeon).", "r²SCAN+rVV10 single points on a crystal at several volumes in VASP, 3 runs (2 to 8 atoms): 303 to 819 s each on 16 vCPUs (AMD EPYC).", "a search with the learned potential PET-MAD, 5 runs (64 atoms): 43 to 77 s each on 16 vCPUs (AMD EPYC, Intel Xeon).", "rev-vdW-DF2 relaxation of a slab in VASP, with the learned potential PET-MAD choosing the steps, 7 runs (64 atoms): 920 to 1,308 s each on 16 vCPUs (AMD EPYC, Intel Xeon).", "rev-vdW-DF2 single point on a slab in VASP, with Bader's charges by critic2, 5 runs (64 atoms): 682 to 868 s each on 16 vCPUs (AMD EPYC).", "RPBE, BEEF-vdW and r²SCAN+rVV10 single points on a slab in VASP, 5 runs (64 atoms): 2,163 to 3,754 s each on 16 vCPUs (AMD EPYC, Intel Xeon).", "rev-vdW-DF2 test for spin in VASP, 5 runs (64 atoms): 1,182 to 7,125 s each on 16 vCPUs (AMD EPYC, Intel Xeon)."]}